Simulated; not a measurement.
{"formula": "PtV2S6", "space_group": "C2/m", "property": "one free layer's structure and bands, and the energy to peel it off the crystal", "method": {"name": "r²SCAN+rVV10", "program": "dft", "known_error": "Layers with moments or a Hubbard U are all but untested against measurement, and in our tests of r²SCAN+rVV10 on others its exfoliation energies lay within the wide scatter of measurements for three crystals and 35% under the one measurement for a fourth, and of gapless layers only graphene has been compared, whose work function it put 0.3 eV too low."}, "notes": ["The layer's values leave out spin–orbit coupling.", "The free layer keeps the order of spins that it has within the crystal, and no other was tried.", "r²SCAN can give a metal moments that the real one lacks, so the layer's may be false, and so may the bands that it has with them.", "The shortest contact between the crystal's layers is S–S.", "The layer was relaxed with about 14 Å of vacuum between its images, keeping its symmetry, and wasn't tested for distortions or unstable vibrations. Its cell is converged to about 0.3% by its stress, with any steps made between relaxations in fixed cells.", "The space group and the ground state are the bulk crystal's, as are the sizes of the errors in the later notes, though their warnings about the method hold for the layer too.", "The remaining notes are on the crystal's structure and ground state.", "Without a U, r²SCAN+rVV10 can turn an insulating sulfide or selenide with moments into a metal, as r²SCAN did GaV₄S₈ in our tests, though most such metals had no gap in HSE06 either.", "r²SCAN+rVV10 can give a metal moments that are too large, or that the real one lacks, and can choose the wrong order."], "caution": "Some of these results are doubtful; see the notes after them.", "values": {"exfoliation_energy_meV_per_Å2": 24.5, "exfoliation_energy_meV_per_atom": 81, "layer_band_gap_eV": 0.0, "layer_states_at_fermi_level_per_eV_per_atom": 0.17, "layer_band_overlap_eV": 0.04, "layer_work_function_eV": 6.15, "layer_magnetic_order": "antiferromagnetic", "layer_thickness_between_outermost_nuclei_Å": 2.99, "layer_strain_when_freed_percent": {"least": -0.9, "greatest": -0.8}, "layer_spacing_in_the_crystal_Å": 5.44, "shortest_contact_between_layers_Å": 3.33}, "structure": {"free_layer": {"layer_group_in_its_standard_setting": "c2/m11", "cell": {"a": 3.335, "b": 17.573, "gamma": 90.0}, "columns": ["element", "x", "y", "height_Å", "moment_within_its_sphere_μB"], "atoms": [["Pt", 0.0, 0.0, 0.0, 0.0], ["Pt", 0.5, 0.5, 0.0, 0.0], ["V", 0.0, 0.6777, -0.036, 1.03], ["V", 0.5, 0.1777, -0.036, -1.03], ["V", 0.0, 0.3223, 0.036, -1.03], ["V", 0.5, 0.8223, 0.036, 1.03], ["S", 0.0, 0.2235, -1.494, 0.09], ["S", 0.5, 0.7235, -1.494, -0.09], ["S", 0.0, 0.5599, -1.317, -0.04], ["S", 0.5, 0.0599, -1.317, 0.04], ["S", 0.0, 0.8863, -1.276, -0.08], ["S", 0.5, 0.3863, -1.276, 0.08], ["S", 0.0, 0.1137, 1.276, 0.08], ["S", 0.5, 0.6137, 1.276, -0.08], ["S", 0.0, 0.4401, 1.317, 0.04], ["S", 0.5, 0.9401, 1.317, -0.04], ["S", 0.0, 0.7765, 1.494, -0.09], ["S", 0.5, 0.2765, 1.494, 0.09]], "relaxed_in": "r²SCAN+rVV10"}, "bulk_crystal": {"cell": {"a": 12.336, "b": 3.363, "c": 8.059, "beta": 104.21}, "sites": [["Pt", "2a", 0, 0, 0], ["V", "4i", 0.3195, 0, 0.6447], ["S", "4i", 0.0372, 0, 0.3039], ["S", "4i", 0.3147, 0, 0.357], ["S", "4i", 0.3603, 0, 0.9573]], "relaxed_in": "r²SCAN+rVV10", "starting_structure": "a calculated one from the Alexandria database"}}, "ground_state": {"method": "r²SCAN+rVV10", "program": "dft", "energy_above_hull_meV_per_atom": 50, "magnetic_order": "antiferromagnetic"}, "notes_on_the_results": {"notes": ["The layer's bands overlap only slightly, and the method makes gaps too narrow, so the real layer may have one.", "The cell given is the layer's magnetic one, with 2 times the area of its chemical cell."]}, "run_times": {"this_property": ["r²SCAN+rVV10 single point, 11 runs (18 atoms, spin-polarised): from 26 s (68 k-points, cell with vacuum) to 4.2 min (816 k-points) on 16 vCPUs, summing to 20 min.", "r²SCAN+rVV10 relaxation in a fixed cell, 4 runs (18 atoms, 68 k-points, spin-polarised, cell with vacuum, 4 steps): 31 to 91 s each on 16 vCPUs, summing to 3.9 min.", "r²SCAN+rVV10 single point with band energies, 3 runs (18 atoms, 68 k-points, spin-polarised, cell with vacuum): from 39 s (bands at 33 k-points) to 64 s (bands at 102 k-points) on 16 vCPUs (AMD EPYC), summing to 2.5 min.", "Together these used 7.1 vCPU-hours."]}}